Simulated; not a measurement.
{"subject": "Diffusion of one Au adatom on Cu(111) under 1.5% of biaxial compression", "series": ["Adatoms on Cu(111) under 1.5% of biaxial compression, in which the adatom changes", "Au adatoms on Cu(111), under strain, in which the biaxial strain changes"], "substrate": "The cell has Cu₆₄ and one adatom, in 9.92 × 9.92 Å at 60°, and is 21.7 Å high. It was cut from the fcc crystal (a = 3.561 Å in r²SCAN+rVV10), with close-packed rows along x, and its lowest 32 atoms are held. The clean slab was relaxed in each semilocal method, also from one random shake, which found nothing lower by over 0.02 eV. No other reconstruction was tried, whatever the real face does.", "method": {"r²SCAN+rVV10": "Plane-wave PAW in the DFT code, with a cutoff of 450 eV (the middle of a smooth one), 3 × 3 k-points centred on Γ, Gaussian smearing of 0.15 eV extrapolated to zero, and a dipole correction. Sites and saddles were run without spin, unless a test of each found a lower magnetic state. Each site and saddle is converged to 0.03 eV/Å on DFT's own forces, and each saddle's DFT curvature along its path is negative or nearly zero, unless a doubt says otherwise. Forces had an SCF tolerance of 1e-6 eV an atom, which is looser than the default. Each energy had the default, and the program's search for lower electronic states.", "PBEsol": "Converged in the same way at its own lattice constant (+0.1%), with a cutoff of 420 eV. Its points began at r²SCAN+rVV10's, and it had no search of its own for other sites or paths.", "RPBE": "Converged in the same way at its own lattice constant (+3.2%), with a cutoff of 420 eV. Its points began at r²SCAN+rVV10's, and it had no search of its own for other sites or paths.", "search": "The learned potential PET-MAD-S v1.6.0, corrected to this case's 9 r²SCAN+rVV10 points, proposed the structures. From 6 unlike places it found 2 sites and traced 1 path between sites, and 4 exchanges with one surface atom, of which DFT followed the lowest if it came within about 0.6 eV of the hops. Every energy here is DFT's, but which sites a saddle joins, and the stability of each point in other directions, rest on that corrected potential. An exchange that DFT didn't follow can still end far below the adatom's lowest site.", "left_out": "The energies have no zero-point or thermal part, and no spin–orbit coupling. The cell is neutral, and the surface has no defects but those named."}, "known_errors": ["No measurement on a strained, capped, alloyed or partly covered metal was compared. Against 87 measured barriers on flat faces, mostly of metals, r²SCAN+rVV10's median error is 26% (0.08 eV), more often too high than too low, which misses our mark of 20%. Between cases that share an adatom or a substrate and differ by over 0.1 eV, it has the right order in 169 of 186 pairs, with a mean error of 47% of the mean difference. The measurements have errors too, and those of different laboratories sometimes differ severalfold. On the 67 that all three have, the median errors are 25% in r²SCAN+rVV10, 26% in PBEsol and 19% in RPBE.", "Against 26 measured adsorption energies of metal atoms, nearly all on metals, r²SCAN+rVV10's median error is 26% (0.53 eV; always guessing the measured median gives 15%), and it binds too strongly in 21. That misses our mark of 10%.", "A harder search from other starts, begun on another potential, was made for 24 random cases of this sort. It changed none of 31 barriers by over 0.03 eV, and 2 more had a value in only one of the searches. Rearranged structures are only met by chance, and it met one over 0.1 eV below the usual search's lowest in 1 of those cases. In one its lowest site was 1.6 eV (20%) higher.", "In 15 random cases on flat metals, two more layers with a finer k-mesh and more vacuum changed barriers by a mean of 0.01 eV (2% of their mean size) and at most 0.03 eV, and adsorption energies by a mean of 0.04 eV (1% or less of their mean size) and at most 0.14 eV. In 1 case the larger cell gave no barrier. In one more the two cells' lowest sites were unlike structures, 2.8 eV apart.", "In 11 random cases on flat metals, a wider cell changed barriers by a mean of 0.01 eV (3% of their mean size) and at most 0.07 eV, and adsorption energies by a mean of 0.04 eV (1% of their mean size) and at most 0.11 eV. In one more the two cells' lowest sites were unlike structures, 1.1 eV apart."], "meanings": "An adsorption energy is from the clean slab and the free atom, and is negative where the atom binds. A barrier for hopping is the highest saddle on the lowest route that was found from the adatom's lowest site to a copy of it, less that site's energy. A structure counts as rearranged, and not as a site, if an atom of the slab has left its place, or if the adatom lies over 2 Å below where it would touch the slab from above (by covalent radii).", "energies_eV": {"barrier for hopping, in the easiest direction": {"r²SCAN+rVV10": 0.053, "PBEsol": 0.053, "RPBE": 0.053}, "adsorption energy": {"r²SCAN+rVV10": -3.414, "PBEsol": -3.271, "RPBE": -2.383}}, "agreement_between_methods": ["The barrier for hopping spans 0.000 eV among these 3 methods, or 0% of their mean size.", "The adsorption energy spans 1.031 eV among these 3 methods, or 34% of their mean size.", "They agree on the sign of each energy that more than one of them gives."], "rates_per_second": {"about": "At 25, 100, 250 and 400 °C, for crossing one copy of that saddle from the site that its barrier counts from, by transition-state theory with no tunnelling or recrossing. Every method takes r²SCAN+rVV10's prefactors, which treat the adatom alone, on a held slab, as a quantum harmonic oscillator. The prefactors haven't been checked against measurements, and an error of 0.1 eV in a barrier changes a rate 49-fold at 25 °C and 5.6-fold at 400 °C.", "hopping, in the easiest direction": {"prefactor": "1.1e12, 1.1e12, 1.1e12, 1.1e12 (from vibrations of 1.5, 1.5 and 3.6 THz at the site, and 2.0 and 3.7 THz across the saddle)", "note": "The barrier is under 3 kT from 25 °C in r²SCAN+rVV10, PBEsol and RPBE. The motion is then no longer by separate hops, and the rate is only a scale.", "r²SCAN+rVV10": "1.4e11, 2.2e11, 3.5e11, 4.5e11", "PBEsol": "1.4e11, 2.2e11, 3.5e11, 4.5e11", "RPBE": "1.4e11, 2.2e11, 3.5e11, 4.5e11", "fastest_over_slowest": "1, 1, 1, 1"}}, "routes_in_r²SCAN+rVV10": {"barrier for hopping, in the easiest direction": "Routes of this height span the whole plane. On the corrected potential one of them has 2 moves, of 1.4 and 1.4 Å, and advances by (1.2, 2.1) Å."}, "sites_and_saddles_in_r²SCAN+rVV10": {"lowest site": {"place": "an fcc hollow (above no atom of the second layer)", "nearest_neighbours_A": "3 Cu at 2.50", "height_over_the_clean_slab's_outermost_atom_A": 2.01, "most_displaced_atom_of_the_slab": "Cu, by 0.04 Å", "adatom's_Bader_charge_e": -0.3, "adatom's_Hirshfeld_moment_muB": 0.0, "change_in_the_work_function_eV": -0.24, "atoms_around_the_adatom_A": "Au 0.00 0.00 0.00; Cu 1.27 -0.74 -2.02; Cu 0.00 1.47 -2.02; Cu -1.27 -0.74 -2.02; Cu 2.48 1.43 -1.99; Cu 0.00 -2.87 -1.99; Cu -2.48 1.43 -2.00"}, "saddle of the hop": {"energy_over_the_lowest_site_eV": 0.053, "place": "a bridge", "nearest_neighbours_A": "2 Cu at 2.45, 1 Cu at 2.80, 1 Cu at 2.88", "height_over_the_clean_slab's_outermost_atom_A": 2.0, "most_displaced_atom_of_the_slab": "Cu, by 0.11 Å", "adatom's_Bader_charge_e": -0.3, "adatom's_Hirshfeld_moment_muB": 0.0, "change_in_the_work_function_eV": -0.24, "adatom's_rough_share_of_the_motion_along_the_path": 0.96, "atoms_around_the_adatom_A": "Au 0.00 0.00 0.00; Cu -0.69 1.12 -2.07; Cu 0.62 -1.16 -2.07; Cu 1.79 1.03 -1.90; Cu -1.87 -1.08 -1.90; Cu 0.58 3.22 -1.99; Cu 3.08 -1.11 -1.99; Cu -3.16 1.06 -1.99; Cu -0.66 -3.26 -1.99; Cu 0.58 0.34 -4.07"}, "other site 1": {"energy_over_the_lowest_site_eV": 0.014, "place": "an hcp hollow (above an atom of the second layer)", "nearest_neighbours_A": "3 Cu at 2.50", "height_over_the_clean_slab's_outermost_atom_A": 2.02, "most_displaced_atom_of_the_slab": "Cu, by 0.04 Å", "adatom's_Bader_charge_e": -0.3, "adatom's_Hirshfeld_moment_muB": 0.0, "change_in_the_work_function_eV": -0.24, "atoms_around_the_adatom_A": "Au 0.00 0.00 0.00; Cu -1.27 0.73 -2.03; Cu 1.27 0.73 -2.03; Cu 0.00 -1.47 -2.03; Cu 2.49 -1.43 -2.01; Cu 0.00 2.87 -2.01; Cu -2.49 -1.43 -2.01; Cu 0.00 0.00 -4.10"}}, "clean_surface": {"work_function_eV": {"r²SCAN+rVV10": 4.97, "PBEsol": 4.97, "RPBE": 4.64}, "top_layer's_d_band_centre_from_the_Fermi_level_eV": {"r²SCAN+rVV10": {"Cu": -2.69}}}, "free_atom": {"moment_muB": {"r²SCAN+rVV10": 1.0, "PBEsol": 1.0, "RPBE": 1.0}}, "run_times": ["r²SCAN+rVV10 relaxation of a bulk metal in the DFT code (1 atoms): 8 s on 8 vCPUs (AMD EPYC).", "r²SCAN+rVV10 relaxation of a clean slab (64 atoms): 375 s on 16 vCPUs (AMD EPYC).", "search for sites and paths on the learned potential PET-MAD-S v1.6.0 (65 atoms): 172 s on 8 vCPUs (AMD EPYC).", "r²SCAN+rVV10 single points that steer the search in the DFT code, 2 runs (65 atoms): 45 to 224 s each on 16 vCPUs (AMD EPYC 9755, Intel Xeon).", "search for sites and paths on the learned potential PET-MAD-S v1.6.0, corrected to the DFT points so far, 2 runs (65 atoms): 143 to 265 s each on 8 vCPUs (AMD EPYC).", "r²SCAN+rVV10 points that settle a minimum, and its search for lower states, in the DFT code, 2 runs (65 atoms): 420 to 661 s each on 16 vCPUs (AMD EPYC, Intel Xeon).", "r²SCAN+rVV10 points that settle a saddle, and its search for lower states, in the DFT code (65 atoms): 303 s on 16 vCPUs (AMD EPYC).", "r²SCAN+rVV10 single point of a clean slab, with the search for lower states, in the DFT code (64 atoms): 268 s on 16 vCPUs (AMD EPYC).", "r²SCAN+rVV10 states of a free atom in the DFT code (1 atoms): 21 s on 8 vCPUs (AMD EPYC).", "r²SCAN+rVV10 single points for the adatom's vibrations in the DFT code, 2 runs (65 atoms): 301 to 335 s each on 16 vCPUs (AMD EPYC 9755, Intel Xeon 6975P-C).", "PBEsol relaxation of a bulk metal in the DFT code (1 atoms): 7 s on 8 vCPUs (AMD EPYC).", "PBEsol relaxation of a clean slab, 2 runs (64 atoms): 14 to 215 s each on 16 vCPUs (AMD EPYC).", "PBEsol single point of a clean slab, with the search for lower states, in the DFT code (64 atoms): 183 s on 16 vCPUs (AMD EPYC).", "PBEsol states of a free atom in the DFT code (1 atoms): 10 s on 8 vCPUs (AMD EPYC).", "PBEsol points that settle a minimum, and its search for lower states, in the DFT code, 2 runs (65 atoms): 133 to 220 s each on 16 vCPUs (AMD EPYC, Intel Xeon).", "PBEsol points that settle a saddle, and its search for lower states, in the DFT code (65 atoms): 159 s on 16 vCPUs (AMD EPYC).", "RPBE relaxation of a bulk metal in the DFT code (1 atoms): 6 s on 8 vCPUs (AMD EPYC).", "RPBE relaxation of a clean slab, 2 runs (64 atoms): 24 to 195 s each on 16 vCPUs (AMD EPYC).", "RPBE single point of a clean slab, with the search for lower states, in the DFT code (64 atoms): 233 s on 16 vCPUs (AMD EPYC).", "RPBE states of a free atom in the DFT code (1 atoms): 9 s on 8 vCPUs (AMD EPYC).", "RPBE points that settle a minimum, and its search for lower states, in the DFT code, 2 runs (65 atoms): 240 to 268 s each on 16 vCPUs (AMD EPYC, Intel Xeon).", "RPBE points that settle a saddle, and its search for lower states, in the DFT code (65 atoms): 512 s on 16 vCPUs (Intel Xeon)."]}